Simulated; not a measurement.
{"formula": "TiCrAs", "space_group": "P-62m", "property": "phonon spectrum", "method": {"name": "harmonic phonons by finite displacements in r²SCAN", "program": "The DFT code for the forces and phonopy 4.13 for the interpolation, with our own scripts for the force constants and sums", "known_error": "In our tests on crystals that r²SCAN makes magnetic metals, the highest optical frequency at Γ, without any longitudinal shift, was typically 4% from the measured one and at worst 19% (12 crystals), but it gave a stable ferromagnet (hcp Co) a large imaginary mode in two programs."}, "notes": ["The force constants are from frozen waves at 6 distinct wavevectors, on a superlattice that is at least 12 Å across.", "The electrons are smeared by 0.15 eV, which weakens any anomaly that comes from the Fermi surface.", "The sums over the modes are given whether or not the crystal survives to each temperature, and leave out anharmonicity, thermal expansion, the electrons' part and the spins' part.", "The forces are those of its calculated ferrimagnetic order at 0 K.", "The k-points can move a metal's low modes far: in our tests a denser mesh raised one by half in one metal, and made a large imaginary one real in another.", "An instability that the Fermi surface causes between the calculated wavevectors could be missed, as could a weak one to a uniform strain.", "The Debye temperature is that of a Debye spectrum with the same mean frequency, and can lie far from the usual one, which rests on the sound waves.", "The dispersion's lines are in the reciprocal axes of the conventional cell, and run from Γ up to the wave that doubles the primitive cell. A point with * is interpolated, which is least sure for the lowest branches, and can make a real mode imaginary.", "The remaining notes are on the crystal's structure and ground state.", "r²SCAN puts the magnetic metals Cr, Fe and Co too low in energy beside many of their compounds, so one that has been made can seem unstable, most of all where that element is among its competing phases.", "r²SCAN can give a metal moments that are too large, or that the real one lacks, and can choose the wrong order.", "r²SCAN's large moments on Cr made several metals' volumes over 5% too large in our tests."], "structure": {"cell": {"a": 6.491, "c": 3.683}, "sites": [["Ti", "3f", 0.415, 0, 0], ["Cr", "3g", 0.7517, 0, 0.5], ["As", "1a", 0, 0, 0], ["As", "2d", "1/3", "2/3", 0.5]], "relaxed_in": "r²SCAN", "starting_structure": "a calculated one from the Materials Project"}, "values": {"has_imaginary_modes": false, "highest_frequency_cm-1": 345, "optical_frequencies_at_gamma_cm-1": [101, 141, 141, 164, 164, 181, 192, 192, 210, 212, 212, 217, 218, 218, 225, 244, 244, 256, 281, 285, 285, 315, 315, 323], "frequencies_at_zone_boundary_cm-1": {"L": [72, 80, 125, 131, 136, 148, 161, 163, 194, 201, 204, 205, 206, 210, 221, 228, 233, 245, 248, 259, 266, 275, 280, 284, 292, 294, 342], "M": [84, 89, 97, 108, 114, 142, 142, 142, 179, 187, 190, 204, 210, 213, 217, 220, 225, 226, 240, 252, 254, 265, 284, 299, 306, 308, 325], "A": [87, 87, 123, 123, 132, 158, 158, 186, 188, 188, 190, 201, 214, 214, 214, 222, 231, 231, 241, 272, 272, 273, 285, 285, 301, 301, 345]}, "dispersion_cm-1": {"(ζ, 0, 0)": {"ζ = 0": [0, 0, 0, 101, 141, 141, 164, 164, 181, 192, 192, 210, 212, 212, 217, 218, 218, 225, 244, 244, 256, 281, 285, 285, 315, 315, 323], "ζ = 1/4*": [51, 52, 79, 106, 123, 127, 159, 165, 174, 189, 192, 210, 212, 212, 217, 219, 224, 228, 236, 251, 255, 270, 285, 293, 311, 312, 324], "ζ = 1/2": [84, 89, 97, 108, 114, 142, 142, 142, 179, 187, 190, 204, 210, 213, 217, 220, 225, 226, 240, 252, 254, 265, 284, 299, 306, 308, 325]}, "(ζ, ζ, 0)": {"ζ = 0": [0, 0, 0, 101, 141, 141, 164, 164, 181, 192, 192, 210, 212, 212, 217, 218, 218, 225, 244, 244, 256, 281, 285, 285, 315, 315, 323], "ζ = 1/3*": [89, 95, 102, 102, 123, 123, 155, 157, 157, 190, 190, 208, 208, 215, 215, 216, 226, 226, 248, 248, 258, 258, 284, 300, 306, 306, 326], "ζ = 1/2": [84, 89, 97, 108, 114, 142, 142, 142, 179, 187, 190, 204, 210, 213, 217, 220, 225, 226, 240, 252, 254, 265, 284, 299, 306, 308, 325]}, "(0, 0, ζ)": {"ζ = 0": [0, 0, 0, 101, 141, 141, 164, 164, 181, 192, 192, 210, 212, 212, 217, 218, 218, 225, 244, 244, 256, 281, 285, 285, 315, 315, 323], "ζ = 1/4": [74, 74, 119, 119, 122, 143, 148, 162, 162, 194, 194, 213, 213, 215, 218, 222, 222, 241, 252, 254, 265, 265, 281, 281, 309, 309, 339], "ζ = 1/2": [87, 87, 123, 123, 132, 158, 158, 186, 188, 188, 190, 201, 214, 214, 214, 222, 231, 231, 241, 272, 272, 273, 285, 285, 301, 301, 345]}}, "density_of_states": {"bin_width_cm-1": 20, "percent_of_modes": [0, 0, 1, 3, 4, 6, 7, 7, 4, 6, 18, 9, 10, 9, 8, 5, 2, 1]}, "mean_frequency_cm-1": 207, "mean_frequency_by_element_cm-1": {"Ti": 205, "Cr": 218, "As": 200}, "debye_temperature_of_the_mean_frequency_K": 398, "widest_gap_cm-1": 8, "branch_groups": [{"branches": 26, "range_cm-1": [0, 315], "kinetic_energy_percent": {"Ti": 35, "Cr": 33, "As": 33}}, {"branches": 1, "range_cm-1": [323, 345], "kinetic_energy_percent": {"As": 55, "Cr": 45}}], "zero_point_energy_meV_per_atom": 38.6, "vibrational_free_energy_meV_per_atom": {"50 K": 38, "100 K": 36, "200 K": 22, "298 K": -2, "600 K": -117, "1000 K": -330}, "vibrational_entropy_J_per_K_mol_atoms": {"50 K": 1.6, "100 K": 7.2, "200 K": 19.1, "298 K": 27.8, "600 K": 44.4, "1000 K": 56.9}, "isochoric_heat_capacity_J_per_K_mol_atoms": {"50 K": 4.1, "100 K": 12.8, "200 K": 20.5, "298 K": 22.8, "600 K": 24.4, "1000 K": 24.7}, "isochoric_specific_heat_at_298_K_J_per_g_K": 0.391, "mean_on_site_force_constant_N_per_m": {"Ti": 125, "Cr": 162, "As": 205}, "rms_displacement_along_one_axis_at_298_K_Å": {"Ti": 0.073, "Cr": 0.075, "As": 0.07}, "rms_displacement_along_one_axis_at_0_K_Å": {"Ti": 0.043, "Cr": 0.042, "As": 0.037}, "rms_displacement_by_axis_at_298_K_Å": {"Ti": {"c": 0.072, "perpendicular to c": 0.073}, "Cr": {"c": 0.088, "perpendicular to c": 0.068}, "As": {"c": 0.064, "perpendicular to c": 0.073}}}, "ground_state": {"method": "r²SCAN", "program": "dft", "energy_above_hull_meV_per_atom": 82, "magnetic_order": "ferrimagnetic"}, "notes_on_the_results": {"notes": ["The zone's boundary is listed only where a wave doubles the cell. The softest mode there has 51% of its kinetic energy on As and 41% on Cr. As moves furthest."]}, "run_times": {"this_property": ["r²SCAN single point, 40 runs (spin-polarised): from 22 s (9 atoms, 1,024 k-points) to 11 min (36 atoms, 256 k-points) on 16 vCPUs (AMD EPYC), summing to 3.2 h.", "phonopy, phonon spectrum and thermal properties from given force constants (9 atoms): 2 s on 4 vCPUs (AMD EPYC).", "phonopy, phonon density of states from given force constants (9 atoms): 1 s on 4 vCPUs (AMD EPYC).", "phonopy, phonon dispersion from given force constants (9 atoms): 2 s on 4 vCPUs (AMD EPYC).", "Together these used 51 vCPU-hours."]}}